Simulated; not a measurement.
{"formula": "KTl2ScCl6", "space_group": "R-3", "property": "effective masses", "method": {"name": "r²SCAN+rVV10 without spin–orbit coupling or phonons, as the bare bands' conductivity masses, averaged over each edge's carriers at 300 K", "program": "The DFT code and BoltzTraP2 26.3.1"}, "notes": ["A carrier's mass is the harmonic mean over directions.", "The distance to the next band is the least at one k-point, among the states within 0.1 eV of the edge.", "Spin–orbit coupling on its heavy atoms can change the masses markedly.", "Coordinates of k are in the reciprocal axes of the conventional cell.", "The remaining notes are on the crystal's structure and ground state.", "The gap of a halide in r²SCAN+rVV10 is typically 25 to 35% too narrow, by our tests."], "caution": "Some of these results are doubtful; see the notes after them.", "structure": {"cell": {"a": 7.789, "c": 16.716}, "sites": [["K", "3a", 0, 0, 0], ["Tl", "6c", 0, 0, 0.2605], ["Sc", "3b", 0, 0, 0.5], ["Cl", "18f", 0.0482, 0.2805, 0.5862]], "relaxed_in": "r²SCAN+rVV10", "starting_structure": "a calculated one from the Alexandria database"}, "values": {"electron_mass_mₑ": 4.3, "electron_masses_by_direction_mₑ": {"in the ab plane": 4.8, "along c": 3.5}, "electron_density_of_states_mass_mₑ": 7.5, "effective_density_of_conduction_states_at_300_K_per_cm3": 5.1e+20, "conduction_bottom_at": "Γ", "distance_to_the_next_conduction_band_eV": 0.0, "hole_mass_mₑ": 3.6, "hole_masses_by_direction_mₑ": {"in the ab plane": 3.7, "along c": 3.5}, "hole_density_of_states_mass_mₑ": 5.5, "effective_density_of_valence_states_at_300_K_per_cm3": 3.2e+20, "valence_top_at": "near k = (0, 0, 1.33)", "distance_to_the_next_valence_band_eV": 0.0}, "ground_state": {"method": "r²SCAN+rVV10", "program": "dft", "energy_above_hull_meV_per_atom": 26, "magnetic_order": "none"}, "notes_on_the_results": {"notes": ["Two bands meet at the conduction bottom, to within 5 meV.", "HSE06 puts the conduction bottom at zone-boundary point k = (0, 0, 1.5), so the electrons' masses may differ from these.", "HSE06 puts the valence top at zone-boundary point k = (0, 0, 1.5), so the holes' masses may differ from these.", "The remaining notes are on the crystal's structure and ground state.", "The crystal's relaxation moved far from the starting structure.", "The crystal's relaxation began in space group R3 with 10 atoms in the primitive cell, and ended within 0.03 Å of the higher symmetry of space group R-3."], "on_the_method": {"known_error": "We have no test on bands as narrow as its electrons' and holes', whose masses depend strongly on the functional, and whose real carriers often hop as small polarons."}}, "run_times": {"this_property": ["r²SCAN+rVV10 single point with band energies, 2 runs (10 atoms, 50 k-points): 16 s (bands at 14 k-points) and 25 s (bands at 30 k-points) on 4 vCPUs (Intel Xeon).", "r²SCAN+rVV10 single point with band energies, 4 runs (10 atoms, 50 k-points): from 13 s (bands at 228 k-points) to 22 s (bands at 320 k-points) on 16 vCPUs, summing to 71 s.", "BoltzTraP2, band interpolation and Boltzmann transport (10 atoms, 5 bands, 505 irreducible k-points): 13 s on 4 vCPUs (AMD EPYC).", "Together these used 23 vCPU-minutes."]}}